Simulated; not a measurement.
{"formula": "La2ZnGa3Al4", "space_group": "P-4m2", "property": "electric field gradients and quadrupole couplings", "method": {"name": "r²SCAN", "program": "dft", "known_error": "In our tests on 74 crystals, 83 quadrupole couplings of various elements lay typically 10% from the measured ones, and within 25% four times in five, though small ones can be far off."}, "notes": ["The gradients are for atoms at rest. Vzz is the tensor's principal value of largest size. A coupling is the size of eQVzz/h, for the isotope's tabulated quadrupole moment Q (Stone, IAEA, INDC(NDS)-0833, 2021). A site's number counts its element's sites in the structure's order."], "caution": "Some of these results are doubtful; see the notes after them.", "structure": {"cell": {"a": 4.382, "c": 10.583}, "sites": [["La", "2g", 0, 0.5, 0.2433], ["Zn", "1a", 0, 0, 0], ["Ga", "1b", 0.5, 0.5, 0], ["Ga", "2g", 0, 0.5, 0.6351], ["Al", "1c", 0.5, 0.5, 0.5], ["Al", "1d", 0, 0, 0.5], ["Al", "2g", 0, 0.5, 0.873]], "relaxed_in": "r²SCAN", "starting_structure": "a calculated one from the Alexandria database"}, "values": {"sites": {"La": {"Vzz_1e21_V_per_m2": 3.59, "asymmetry": 0.65, "isotope": "139La", "quadrupole_coupling_size_MHz": 17.9, "highest_NQR_line_MHz": 3.66}, "Zn": {"Vzz_1e21_V_per_m2": -5.44, "asymmetry": 0.0, "isotope": "67Zn", "quadrupole_coupling_size_MHz": 16.1, "highest_NQR_line_MHz": 4.82}, "Ga1": {"Vzz_1e21_V_per_m2": -6.11, "asymmetry": 0.0, "isotope": "69Ga", "quadrupole_coupling_size_MHz": 25.3, "highest_NQR_line_MHz": 12.6}, "Ga2": {"Vzz_1e21_V_per_m2": 0.23, "asymmetry": 0.32, "isotope": "69Ga", "quadrupole_coupling_size_MHz": 0.939, "highest_NQR_line_MHz": 0.477}, "Al1": {"Vzz_1e21_V_per_m2": -1.69, "asymmetry": 0.0, "Vzz_axis": "along c", "isotope": "27Al", "quadrupole_coupling_size_MHz": 6.0, "highest_NQR_line_MHz": 1.8}, "Al2": {"Vzz_1e21_V_per_m2": -1.68, "asymmetry": 0.0, "Vzz_axis": "along c", "isotope": "27Al", "quadrupole_coupling_size_MHz": 5.96, "highest_NQR_line_MHz": 1.79}, "Al3": {"Vzz_1e21_V_per_m2": -0.6, "asymmetry": 0.17, "Vzz_axis": "at right angles to c", "isotope": "27Al", "quadrupole_coupling_size_MHz": 2.12, "highest_NQR_line_MHz": 0.632}}}, "ground_state": {"method": "r²SCAN", "program": "dft", "energy_above_hull_meV_per_atom": 26, "magnetic_order": "none"}, "notes_on_the_results": {"notes": ["By Löwdin's projections, Al1's p orbital along the axis of Vzz holds 0.75 electrons, and the two across it 0.63 each on average; Al2's p orbital along the axis of Vzz holds 0.74 electrons, and the two across it 0.63 each on average; Al3's p orbital along the axis of Vzz holds 0.95 electrons, and the two across it 0.73 each on average. These counts move charge from anions to cations, so they compare only between sites with like neighbours, and to about 0.03 electron. In our tests such counts followed large changes of a gradient, but not always those of about 10%.", "At La, Zn, Ga1 and Ga2, a coarser mesh of k-points may change the gradient by up to a quarter, or by 0.04 × 10²¹ V/m² where it is small."]}, "run_times": {"this_property": ["r²SCAN single point with electric field gradients, 2 runs (10 atoms): 12 s (968 k-points) and 21 s (1,960 k-points) on 16 vCPUs (AMD EPYC).", "r²SCAN single point (10 atoms, 432 k-points): 38 s on 4 vCPUs (AMD EPYC).", "Together these used 11 vCPU-minutes."]}}